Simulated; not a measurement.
{"film": "amorphous In–Ga oxide (In:Ga = 3:1)", "defect": "one added H", "method": "Plane-wave PAW DFT in VASP 6.6.1, with the potentials In_d, Ga_d_GW, Zn, O and H, at 450 eV, in a periodic amorphous cell of about 72 metal atoms, made self-consistent at the one k-point (¼, ¼, ¼). Each run begins with a rough one in PBEsol, which in a charged cell gives a BRMIX warning, as it starts from neutral atoms. Every run is a single point at a structure that r²SCAN relaxed in our DFT code, in a cell that a learned potential had quenched. A defect's structure is a minimum from a search about one site. It needn't be the lowest there, nor its charge the stable one. The cell has one defect for about 100 O, and a uniform background cancels any charge. Its O are matched to the perfect film's by the least movement, which also names any vacant site, and a distance from the defect is from the nearest of that site and its H. r²SCAN and LAK are meta-GGAs, and HSE06 is a screened hybrid. A quadrupole coupling, as NMR sees it, is C_Q = eQV_zz/h, where V_zz is the largest principal value in size of the electric field gradient at the nucleus, with the atoms at rest and no spin. η is that tensor's asymmetry, from 0 to 1, and near 1 the sign of C_Q means little. Q is 2.85783 for ²H, −25.58 for ¹⁷O, 772 for ¹¹⁵In, 107 for ⁷¹Ga and 122 for ⁶⁷Zn, in mb (Pyykkö, Mol. Phys. 116, 1328, 2018), the last good to 8%. The cores are frozen, so their polarisation is left out. The atoms described are any H, any hydroxyl's O, the nearest metal to any H on metal and, where electrons are trapped, the nearby metal or pair of metals whose spheres gain most s electrons in r²SCAN. Beside an H, those must also match the metals that hold the electrons in our DFT code. If that leaves no O or no metal, the most changed one is added, which is that within 4 Å whose 1s level the defect moves most, up or down. In, Ga and Zn count as bonded to O within 2.65, 2.35 and 2.5 Å, and to H within 2.45, 2.2 and 2.25, and H to O within 1.3.", "film's_making": "The film is modelled by 8 cubic, periodic and stoichiometric cells of 180 atoms, with no surface and no hydrogen of their own. A learned potential cooled each from a melt, at 10 K/ps from 1,900 to 700 K, at no pressure. r²SCAN relaxed the cells to zero pressure, though a cube keeps a shear stress of about 1 GPa, and aged them: it put a vacancy (neutral, and +2) or a proton at each O, or a hydride beside each metal atom, relaxed, undid that and relaxed again, and kept any form that was over 0.04 eV lower with no O–O or metal–metal bond. A wider search can still find lower ones. A sputtered or ALD film isn't made so, and its structure may differ.", "known_errors": "Against PySCF's r²SCAN with all electrons in 11 small molecules, the gradients at In, Ga and Zn were on average 10 to 12% too small with the usual potentials, and 2 to 4% with semicore ones, which free the next s and p shells. With either they were about 4% too small at O, and 3% too large at H. In four cells of amorphous InGaZnO₄, semicore potentials raised In's by 10%, Ga's by 9% and Zn's by 4%. No value here is corrected for that. In five defects' cells with the usual potentials, a cutoff of 600 eV or four k-points moved an element's in r²SCAN by under 1% on average. No larger cell was tried, and no second code has repeated a film.", "lab_check": "Against seven measured couplings of Zn, Ga and O in crystalline oxides and hydroxides, r²SCAN's median miss was 20%, which misses our bar of 15%, LAK's 20% and HSE06's 18%. r²SCAN's were 20 to 26% too small at three Ga, 43% at the one Zn, and up to 17% too large at three O. With semicore potentials, which we tried afterwards, its median miss was 18%. We found none at In or H, or in a film.", "series": "Quadrupole couplings: added H atoms in amorphous In–Ga oxide (In:Ga = 3:1)", "cell": {"name": "cell 2, site 136", "atoms_with_no_defect": "In54 Ga18 O108", "side_Å": 13.36, "film's_density_g/cm³": 6.51}, "charge": "+1", "hydrogen_is": "a hydroxyl", "atoms_within_4_Å_of_the_defect_or_described_below,_by_their_numbers_in_this_cell,_xyz_in_Å": "H 180: 0.00 0.00 0.00; O 137: 0.49 -0.47 0.73; O 77: -1.08 0.79 -1.20; O 108: 0.92 -1.31 -1.89; O 171: -2.15 -1.49 0.55; In 5: -0.38 -2.41 1.25; In 12: 2.34 -1.44 -0.30; In 24: -2.73 0.48 0.17; O 136: 1.64 2.04 -1.10; In 22: 0.78 0.16 2.90; In 31: -0.91 -0.53 -2.84; O 129: 1.18 2.14 2.01; In 9: -0.30 2.88 -1.40; Ga 58: -0.73 2.78 1.86; O 134: 2.04 -1.54 2.39; O 118: 1.36 -3.24 0.11; In 51: 2.81 2.13 0.64; O 141: 3.60 0.13 -0.05; O 83: -2.46 2.40 1.11; O 116: -0.95 1.39 3.22; O 101: -0.77 -1.39 3.46; In 35: 0.39 -3.40 -1.91; O 167: -0.27 3.90 0.44", "about_this_form": ["The film doesn't go back once this defect is undone, so its changes include a lasting rearrangement."], "nuclei": [{"nucleus": "²H of atom 180", "is": "a hydroxyl's H", "neighbours_(and_how_many_O_each_metal_has)": "nearest O at 0.992 and 1.80 Å; its O has In at 2.19 Å (6 O), In at 2.29 Å (6 O), In at 2.33 Å (6 O)", "C_Q_MHz": {"r²SCAN": 0.213, "LAK": 0.212, "HSE06": 0.214}, "η": {"r²SCAN": 0.01, "LAK": 0.01, "HSE06": 0.01}}, {"nucleus": "¹⁷O of atom 137", "is": "a hydroxyl's O", "neighbours_(and_how_many_O_each_metal_has)": "In at 2.19 Å (6 O), In at 2.29 Å (6 O), In at 2.33 Å (6 O); H at 0.992 Å", "from_the_defect_Å": 0.99, "in_the_perfect_film": "In at 2.06 Å (5 O), In at 2.16 Å (6 O), In at 2.19 Å (6 O), In at 2.32 Å (6 O)", "moved_from_there_Å": 0.85, "in_the_perfect_film_in_r²SCAN": {"C_Q_MHz": 1.71, "η": 0.8}, "C_Q_MHz": {"r²SCAN": -4.73, "LAK": -4.96, "HSE06": -4.79}, "η": {"r²SCAN": 0.1, "LAK": 0.08, "HSE06": 0.1}}, {"nucleus": "¹¹⁵In of atom 5", "is": "the most changed metal within 4 Å", "neighbours": "O at 2.08, 2.11, 2.19, 2.23, 2.46 and 2.48 Å; nearest metal Ga at 3.17 Å", "from_the_defect_Å": 2.74, "in_the_perfect_film": "O at 2.10, 2.13, 2.19, 2.24, 2.29 and 2.60 Å; nearest metal In at 3.16 Å", "moved_from_there_Å": 0.25, "in_the_perfect_film_in_r²SCAN": {"C_Q_MHz": 229, "η": 0.51}, "C_Q_MHz": {"r²SCAN": 271, "LAK": 268, "HSE06": 283}, "η": {"r²SCAN": 0.68, "LAK": 0.68, "HSE06": 0.7}}], "other_atoms_within_4_Å": {"columns": "the atom (and its neighbours), its distance from the defect in Å, C_Q in MHz in the perfect film in r²SCAN, the same here in r²SCAN, LAK and HSE06, and η here in r²SCAN", "rows": ["O 77 (In3, was In4) 1.80 2.44 4.64 4.41 4.81 0.47", "O 108 (In4) 2.47 1.94 2.63 2.52 2.69 0.52", "O 171 (In2Ga) 2.67 3.97 4.81 4.43 5.08 0.56", "In 12 (6 O, was 5 O) 2.76 217 -390 -388 -412 0.49", "In 24 (5 O, was 6 O) 2.77 -253 148 146 153 0.42", "O 136 (In2Ga, was In3Ga) 2.84 -1.90 4.94 4.56 5.19 0.30", "In 22 (6 O) 3.01 -221 -172 -170 -180 0.65", "In 31 (5 O) 3.03 198 122 122 128 0.35", "O 129 (In3Ga) 3.17 2.73 2.90 2.73 3.11 0.74", "In 9 (6 O) 3.21 204 234 232 245 0.86", "Ga 58 (5 O) 3.43 12.2 -15.7 -16.0 -16.3 0.94", "O 134 (In3, was In4) 3.50 3.52 -3.80 -3.71 -3.89 0.66", "O 118 (In4, was In3) 3.51 5.97 1.76 1.73 1.79 0.54", "In 51 (6 O) 3.58 214 204 203 215 0.91", "O 141 (In4, was In3) 3.60 -3.02 3.57 3.37 3.76 0.26", "O 83 (In3Ga, was In2Ga) 3.61 4.46 3.78 3.67 3.85 0.55", "O 116 (In3Ga) 3.63 1.40 1.61 1.57 1.66 0.44", "O 101 (In4) 3.80 2.58 -2.84 -2.71 -3.01 0.66", "In 35 (6 O) 3.91 166 -180 -179 -190 0.85", "O 167 (InGa2) 3.94 6.43 6.00 5.64 6.22 0.39"]}, "run_times": ["r²SCAN ground state, with core levels and field gradients, in VASP, 2 runs (180 to 181 atoms): 613 to 739 s each on 16 vCPUs (AMD EPYC, Intel Xeon).", "LAK ground state, with core levels and field gradients, in VASP (181 atoms): 1,288 s on 16 vCPUs (Intel Xeon).", "HSE06 ground state, with core levels and field gradients, in VASP (181 atoms): 2,593 s on 16 vCPUs (Intel Xeon)."]}